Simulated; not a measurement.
{"formula": "Sr2Co(SeO3)2Cl2", "space_group": "P2_1/c", "property": "band gap", "method": {"name": "HSE06, without phonons or spin–orbit coupling", "program": "dft", "known_error": "In our tests on 44 magnetic insulators of 3d metals, HSE06 missed the measured gap, mostly an edge of absorption, by 0.7 eV on average, and was usually too wide."}, "notes": ["Whether the gap is direct is judged in the zone of the magnetic cell, which is twice as large as the crystal's primitive cell and folds its bands.", "Excitations within a partly filled d shell can absorb light far below this gap.", "The remaining notes are on the crystal's structure and ground state.", "r²SCAN+U can choose the wrong magnetic order, or give one to a crystal that really has none."], "values": {"band_gap_eV": 4.81, "gap_type": "direct", "least_direct_gap_eV": 4.81, "sizes_of_the_largest_moments_within_atomic_spheres_μB": {"Co": 2.63}}, "structure": {"cell": {"a": 5.371, "b": 6.45, "c": 13.211, "beta": 111.27}, "sites": [["Sr", "4e", 0.2817, 0.201, 0.7666], ["Co", "2a", 0, 0, 0], ["Se", "4e", 0.42, 0.7383, 0.9252], ["Cl", "4e", 0.064, 0.6709, 0.107], ["O", "4e", 0.1261, 0.6235, 0.3794], ["O", "4e", 0.3795, 0.573, 0.8227], ["O", "4e", 0.3838, 0.0785, 0.106]], "relaxed_in": "r²SCAN+U (U = 2.3 eV on Co)", "starting_structure": "a calculated one from the Materials Project"}, "ground_state": {"method": "r²SCAN+U", "program": "dft", "energy_above_hull_meV_per_atom": 0, "band_gap_eV": 3.67, "magnetic_order": "antiferromagnetic"}, "run_times": {"this_property": ["HSE06 single point with band energies (52 atoms, 9 k-points, bands at 8 k-points, spin-polarised): 3.2 min on 32 vCPUs (AMD EPYC)."]}}